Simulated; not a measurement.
{"formula": "Y2NiRh4P3", "space_group": "P-4m2", "property": "relaxed structure and formation energy", "method": {"name": "r²SCAN", "program": "dft", "known_error": "On magnetic metals in our tests, it missed measured formation enthalpies by 0.08 eV per atom and volumes by 2% on average. Its competing phases and elements may have used any of our builds. Put on one zero, their energies agreed within 0.13 meV per atom in nine of ten, but about one magnetic run in fifty ended in another state."}, "notes": ["A learned potential took the relaxation's first steps, and DFT finished it. No distortion of lower symmetry was looked for, except any that an order of spins or orbitals brings, so the crystal may be unstable against one.", "The hull is built from a list of measured and predicted phases of these elements, in the same method. Most of those were relaxed by a learned potential and then loosely by DFT, which in a few left the potential's cell as it was.", "In our tests the cohesive energies of 22 transition metals missed by 0.4 eV per atom on average, and a compound carries its elements' errors in proportion.", "The states at the Fermi level are averaged over about 0.1 eV.", "A label such as Rh1 counts that element's sites, in the structure's order.", "Our list of phases has no other structure of this formula, so none was compared.", "r²SCAN can give a metal moments that are too large, or that the real one lacks, and can choose the wrong order."], "caution": "Some of these results are doubtful; see the notes after them.", "values": {"formation_energy_eV_per_atom": -1.079, "energy_above_hull_meV_per_atom": 63, "cohesive_energy_eV_per_atom": 5.56, "band_gap_eV": 0.0, "states_at_fermi_level_per_eV_per_atom": 0.53, "unenhanced_sommerfeld_coefficient_mJ_per_K2_per_mol_of_atoms": 1.26, "density_g_per_cm3": 7.82, "volume_Å3_per_atom": 15.74, "magnetic_order": "ferromagnetic", "kind_of_order_is_decided_in_this_method": false, "net_moment_μB_per_formula_unit": 0.63, "dimensions_of_bonding": 3, "is_polar": false, "nearest_neighbours_Å": {"Rh–P": 2.26, "Ni–Rh": 2.37, "Y–Rh": 3.06}, "neighbours": {"Y": "8 Rh (4 at 3.06 and 4 at 3.21 Å), 6 P (4 at 3.08 and 2 at 3.09 Å) and 2 Ni at 3.09 Å [YP₆ trigonal prism; 1 more P at 3.84 Å]", "Ni": "4 Rh at 2.37 Å, 4 P at 2.85 Å and 4 Y at 3.09 Å", "Rh1 and Rh2": "4 P at 2.42 Å, 4 Rh at 2.85 Å and 4 Y at 3.21 Å [RhP₄ tetrahedron]", "Rh3": "3 P (1 at 2.26 and 2 at 2.37 Å), 2 Ni at 2.37 Å and 4 Y at 3.06 Å", "P1": "4 Rh at 2.37 Å, 4 Ni at 2.85 Å and 4 Y at 3.09 Å [distorted PRh₄Ni₄Y₄ cuboctahedron]", "P2": "5 Rh (1 at 2.26 and 4 at 2.42 Å) and 4 Y at 3.08 Å"}, "lowest_mixture_of_other_formulas": [{"formula": "YRh3P2", "space_group": "Pmmn", "share_of_atoms": 0.45, "formation_energy_eV_per_atom": -1.174, "structure_is_by_analogy": true}, {"formula": "YRh2P", "space_group": "Cmcm", "share_of_atoms": 0.35, "formation_energy_eV_per_atom": -1.176, "structure_is_by_analogy": true}, {"formula": "Y2Ni7P4", "space_group": "Pmn2_1", "share_of_atoms": 0.163, "formation_energy_eV_per_atom": -0.935, "structure_is_by_analogy": true}, {"formula": "YNiP", "space_group": "P6_3/mmc", "share_of_atoms": 0.037, "formation_energy_eV_per_atom": -1.334, "structure_is_from": "the Materials Project"}], "energy_above_that_mixture_meV_per_atom": 63}, "structure": {"cell": {"a": 4.03, "c": 9.691}, "sites": [["Y", "2g", 0, 0.5, 0.2423], ["Ni", "1a", 0, 0, 0], ["Rh", "1c", 0.5, 0.5, 0.5], ["Rh", "1d", 0, 0, 0.5], ["Rh", "2g", 0, 0.5, 0.8714], ["P", "1b", 0.5, 0.5, 0], ["P", "2g", 0, 0.5, 0.6384]], "relaxed_in": "r²SCAN", "before_relaxation": {"source": "a calculated one from the Alexandria database", "space_group": "P-4m2", "cell": {"a": 4.059, "c": 9.771}, "sites": [["Y", "2g", 0, 0.5, 0.2399], ["Ni", "1a", 0, 0, 0], ["Rh", "1c", 0.5, 0.5, 0.5], ["Rh", "1d", 0, 0, 0.5], ["Rh", "2g", 0, 0.5, 0.8687], ["P", "1b", 0.5, 0.5, 0], ["P", "2g", 0, 0.5, 0.6374]]}}, "notes_on_the_results": {"notes": ["Through its 6 P, Y shares faces with 2 Y, edges with 2 Y, 2 Ni and 9 Rh, and corners with 8 Y (Y–P–Y 125 to 136°), 4 Ni and 10 Rh. Through its 4 P, Ni shares edges with 4 Y, 4 Ni and 4 Rh, and corners with 8 Y, 4 Ni (Ni–P–Ni 180°) and 8 Rh. Through their 4 P, Rh1 and Rh2 each share edges with 4 Y and 4 Rh, and corners with 8 Y and 8 Rh (Rh–P–Rh 113 to 124°). Through its 3 P, Rh3 shares edges with 5 Y and 2 Ni, and corners with 2 Y, 4 Ni and 10 Rh (Rh–P–Rh 106 to 124°).", "The formation energy is relative to hcp Y (ferromagnetic in r²SCAN, unlike the real metal; the moments lower that metal by about 40 meV per Y atom), ferromagnetic fcc Ni, fcc Rh and black P (measured enthalpies usually start from red P or else from white P, which lies higher).", "The magnetic order is undecided, since the lowest states are too close to rank with confidence."]}, "run_times": {"relaxation_and_ground_state": ["The learned potential PET-OMat, first guess at the structure, which DFT may not use (10 atoms): 10 s on 4 vCPUs (AMD EPYC).", "r²SCAN single point, 7 runs: from 12 s (10 atoms, 196 k-points, light settings) to 43 s (20 atoms, 98 k-points, spin-polarised, light settings) on 4 vCPUs (Intel Xeon), summing to 2.7 min.", "r²SCAN single point, 6 runs (spin-polarised): from 16 s (10 atoms, 864 k-points) to 2.1 min (40 atoms, 216 k-points) on 16 vCPUs, summing to 6.0 min.", "r²SCAN relaxation, 2 runs (spin-polarised, 5 steps): 19 s (10 atoms, 256 k-points) and 2.7 min (40 atoms, 72 k-points) on 16 vCPUs (Intel Xeon).", "r²SCAN single point, 2 runs (20 atoms, spin-polarised, light settings): 64 s (100 k-points) and 2.8 min (108 k-points) on 4 vCPUs (Intel Xeon).", "r²SCAN single point (20 atoms, 108 k-points, spin-polarised, light settings): 92 s on 16 vCPUs (AMD EPYC).", "r²SCAN single point with band energies (10 atoms, 864 k-points, bands at 148 k-points, spin-polarised): 24 s on 16 vCPUs (AMD EPYC).", "Together these used 3.4 vCPU-hours."]}}